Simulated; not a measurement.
{"formula": "AgCu2PS4", "space_group": "I-42m", "property": "orbital make-up of the electronic states", "method": {"name": "r²SCAN, with Löwdin's projections of the states", "program": "our DFT code", "known_error": "In our tests on 61 crystals, our DFT code and VASP agreed within 0.05 eV on a centre and 1 point on a share nine times in ten, but another choice of orbitals often changes a share by 10 to 60% of itself, and typically moves a centre by 0.1 eV, or by 0.3 for an early metal's d and 0.7 for a metal's p."}, "notes": ["Our DFT code projects the states on free atoms' orbitals, made orthogonal by Löwdin's method, and our own script averages over energy, so counts and shares are approximate.", "A shell's centre is the mean energy of the middle 80% of its filled states, over all its element's atoms, and its marks are the means around their 10% and 90% points. Its count includes its share of the bonds, so a formally empty shell has one too.", "Energies are from the valence-band top, and states are counted down to −12 eV, or −17 for P 3p and S 3p. A shell may have gaps between its marks, so its centre is a mean and needn't be a level. Weight in a distant band can pull a mark far out, and the centre too.", "The shares of the highest filled and the lowest empty state are means over any states that are degenerate with them. Those within 0.3 eV can differ, since a flatter band nearby can outweigh that state.", "The remaining notes are on the crystal's structure and ground state.", "r²SCAN puts Cu's and Ag's filled d levels too high, so such a compound's gap is typically 0.6 to 1.1 eV too narrow, and can close."], "caution": "Some of these results are doubtful; see the notes after them.", "structure": {"cell": {"a": 5.503, "c": 9.73}, "sites": [["Ag", "2a", 0, 0, 0], ["Cu", "4d", 0, 0.5, 0.25], ["P", "2b", 0, 0, 0.5], ["S", "8i", 0.2139, 0.2139, 0.3722]], "relaxed_in": "r²SCAN", "starting_structure": "a calculated one from the Alexandria database"}, "values": {"filled_shells": {"Ag 4d": {"electrons_per_atom": 9.8, "centre_eV": -3.63, "lower_mark_eV": -4.9, "upper_mark_eV": -2.0}, "Cu 3d": {"electrons_per_atom": 9.8, "centre_eV": -1.82, "lower_mark_eV": -3.8, "upper_mark_eV": -0.7}, "P 3p": {"electrons_per_atom": 2.8, "centre_eV": null, "lower_mark_eV": null, "upper_mark_eV": -3.3}, "S 3p": {"electrons_per_atom": 4.7, "centre_eV": -4.18, "lower_mark_eV": -7.3, "upper_mark_eV": -0.8}}, "shares_within_0.3_eV_of_the_valence_band_top_percent": {"S 3p": 47, "Cu 3d": 42, "Ag 4d": 6, "P 3p": 1, "the rest": 4}, "shares_within_0.3_eV_of_the_conduction_band_bottom_percent": {"S 3p": 45, "Cu 3d": 4, "Ag 4d": 1, "P 3p": 1, "the rest": 50}, "shares_of_the_highest_filled_state_percent": {"S 3p": 52, "Cu 3d": 43, "Ag 4d": 3, "the rest": 2}, "shares_of_the_lowest_empty_state_percent": {"S 3p": 17, "Ag 4d": 1, "Cu 3d": 1, "the rest": 81}}, "ground_state": {"method": "r²SCAN", "program": "our DFT code", "energy_above_hull_meV_per_atom": 0, "magnetic_order": "none"}, "notes_on_the_results": {"notes": ["Part of P 3p lies far down, among the s bands, which pull its lower mark down to −14.3 eV, and can pull its centre too, which comes out at −8.46 eV, so neither is given as a value.", "The rest of the states lies in shells that aren't named, such as most elements' outer s, or in no orbital, as between the atoms. At the conduction-band bottom it is so large that the named shells are a poor description. Most metals' empty p shells aren't projected on, so their neighbours' counts and shares take in part of that weight."]}, "run_times": {"this_property": ["Our DFT code, r²SCAN single point with density of states (8 atoms, 6×6×6 k-mesh, 12×12×12 k-mesh for the density of states): 14 s on 16 vCPUs (AMD EPYC)."]}}